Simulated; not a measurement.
{"formula": "Bi", "space_group": "R-3m", "property": "the elastic constants, and the bulk, shear and Young's moduli, in a hybrid", "method": {"name": "small strains in a hybrid, starting from the crystal as relaxed in r²SCAN0", "program": "dft", "run_in": "r²SCAN0", "as_run": ["The DFT code strained the relaxed crystal in r²SCAN0. Its stresses are corrected for a coarse k-mesh by runs of r²SCAN. r²SCAN has next to no gap there, so that correction is rough. With unscreened exchange a metal's shear constants may be further off."], "by_quantity": ["bulk modulus: r²SCAN0, Hill's mean"], "in_general": "The crystal is strained slightly along each independent direction, in the hybrid that relaxed it and its own magnetic order. Each cell's atoms are relaxed on a coarse k-mesh, and r²SCAN's change of stress on a fine one corrects for that, except in a magnetic or correlated insulator, or where a strain nearly closes r²SCAN's gap. The moduli are Hill's means at 0 K. The DFT code relaxes the crystal and each strained cell's atoms, and gives the stresses. Our own scripts combine them and fit the constants."}, "caution": "Some of these results are doubtful; see the notes after them.", "values": {"bulk_modulus_in_GPa": 28, "shear_modulus_in_GPa": 16, "Young's_modulus_in_GPa": 40}, "structure": {"cell": {"a": 4.463, "c": 12.779}, "sites": [["Bi", "6c", 0, 0, 0.2292]], "relaxed_in": "r²SCAN0", "starting_structure": "a measured one from the Crystallography Open Database"}, "notes_on_the_results": {"notes": ["The DFT code strained the relaxed crystal in r²SCAN0. Its stresses are corrected for a coarse k-mesh by runs of r²SCAN. r²SCAN has next to no gap there, so that correction is rough. With unscreened exchange a metal's shear constants may be further off.", "Elastic constants in GPa (atoms relaxed under strains of about 2%, x along a and y in the plane of a and b): C₁₁ = 79.7, C₁₂ = 23.7, C₁₃ = 19.2, C₃₃ = 21.4, C₄₄ = 14.8, C₁₄ = −9.7.", "A polycrystal, by Hill's mean: bulk modulus 27.6 GPa, shear modulus 15.9 GPa, Young's modulus 40.0 GPa, Poisson's ratio 0.26. The crystal is so anisotropic that the mean is only a rough guide, since Reuss's and Voigt's bounds put the bulk modulus between 21.3 and 33.9 GPa and the shear modulus between 12.3 and 19.4 GPa.", "With 800 k-points on the coarse mesh in place of 675, the bulk and shear moduli are 27.1 and 15.0 GPa, and single strains' stiffnesses move by up to 10%.", "Held at the hybrid's lattice and not its own, and with its atoms relaxed, r²SCAN gives a bulk modulus of 27.5 GPa and a shear modulus of 13.1 GPa."], "on_the_method": {"caveats": ["With 800 k-points on the coarse mesh in place of 675, the bulk and shear moduli are 27.1 and 15.0 GPa, and single strains' stiffnesses move by up to 10%."]}}, "run_times": {"this_calculation": ["r²SCAN relaxation in a fixed cell for the elastic constants, 5 runs (2 atoms, 18×18×18 k-mesh): from 16 s to 1.9 min (both of those: 4 steps) on 16 vCPUs, summing to 5.1 min.", "r²SCAN0 relaxation in a fixed cell for the elastic constants, 4 runs (2 atoms, 675 k-points): from 3.7 min to 10 min (both of those: 4 steps) on 16 vCPUs, summing to 22 min.", "r²SCAN single point for the elastic constants, 8 runs (2 atoms): from 4 s (800 k-points) to 6 s (675 k-points) on 4 vCPUs, summing to 40 s.", "r²SCAN single point for the elastic constants, 4 runs (2 atoms, 18×18×18 k-mesh): 8 to 21 s each on 16 vCPUs, summing to 51 s.", "r²SCAN0 single point for the elastic constants, 4 runs (2 atoms, 800 k-points): 92 s to 3.8 min each on 16 vCPUs, summing to 9.8 min.", "Together these used 10 vCPU-hours."]}}